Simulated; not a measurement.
{"formula": "BaTeO3", "space_group": "P2_1/m", "property": "point defect", "of": {"defect": "Ba vacancy"}, "method": {"name": "r²SCAN supercell at one k-point, searched from several starting structures in PBEsol, corrected for its size, and set against HSE06's band edges", "program": "VASP 6.6.1, with our DFT code for the band edges and the permittivity, and pydefect 0.10.1 for the correction", "known_error": "This sort of defect wasn't checked systematically, but donors' levels deeper than 0.1 eV were 0.4 eV from measured ones on average, and anion vacancies' 0.6 eV; formation energies were 0.5 eV off for Schottky and Frenkel pairs, nearly all in halides, and a like calculation of neutral oxygen vacancies was 0.8 eV off."}, "notes": ["Charges from +4 to −2 were calculated, in a supercell of 60 atoms whose images lie 11.2 Å apart. There, at one mean-value k-point, away from Γ, VASP relaxed 50 defect structures with PBEsol, and then, with r²SCAN, the best at each charge that the defect held. A relaxation stops, often at its first step in the second functional, once it is predicted to gain under 4 meV more in the first or 8 meV in the second, and that gain is counted. One that runs out of steps may have up to 50 meV left. The size correction (after Kumagai and Oba) uses a static permittivity of 8.9 to 19.6 by axis.", "Only the nearest neighbours are listed, so longer bonds may be left out.", "The remaining notes are on the crystal's structure and ground state.", "The gap in r²SCAN is typically 20 to 30% too narrow, by our tests."], "caution": "Some of these results are doubtful; see the notes after them.", "values": {"stable_charges": null, "transition_levels": null, "formation_energy_with_fermi_level_at_valence_band_top_eV": null, "formation_energy_with_fermi_level_in_mid_gap_eV": null}, "structure": {"cell": {"a": 4.638, "b": 5.937, "c": 7.102, "beta": 106.33}, "sites": [["Ba", "2e", 0.1608, 0.25, 0.3107], ["Te", "2e", 0.4292, 0.25, 0.8505], ["O", "2e", 0.8453, 0.25, 0.8872], ["O", "4f", 0.3223, 0.0123, 0.672]], "relaxed_in": "r²SCAN", "starting_structure": "a measured one from the Crystallography Open Database"}, "ground_state": {"method": "r²SCAN", "program": "our DFT code", "energy_above_hull_meV_per_atom": 0, "magnetic_order": "none"}, "notes_on_the_results": {"notes": ["The band edges are HSE06's, by our DFT code, 3.9 eV apart. Aligned by the mean electrostatic potential, HSE06's valence-band top lies 0.53 eV below r²SCAN's, and its conduction-band bottom 0.23 eV above r²SCAN's, whose gap is 3.13 eV with the supercell's settings. These values leave out spin–orbit coupling, which hardly changes the ground state's gap. Unless it is said below, a deep level stays put while those edges move, so its depth changes by that edge's shift.", "The defect's levels aren't settled, since at a charge of +4, +3, +2, +1 and 0 the whole cell rearranged. Started from the same rearrangement, the perfect supercell gains nothing that matters in PBEsol, so the rearrangement is the defect's own, and reaches too far for this cell.", "The study goes on without counting those runs of the defect, so none of the numbers below is settled. That leaves no calculated state at a charge of +4 and +3, though one there may be stable. It may lie far lower, so any formation energy below may be far too high, and any charge beyond those that were calculated is a guess. As the Fermi level rises through the gap, the defect's charge goes from 0 to −1, then −2. (0/−1) isn't settled: it comes out 0.27 eV above the valence-band top and 3.63 eV below the conduction-band bottom, but would move towards the trapped hole's level by as much as that one is too deep. The crossing (0/−2) doesn't depend on that, and lies 0.75 eV above the valence-band top. (−1/−2) lies 1.22 eV above the valence-band top and 2.67 eV below the conduction-band bottom: its hole traps itself on and around one O (one with 3 Ba and 1 Te neighbours). That comes from the closed shell's own orbital, counted from the band edge, which avoids the self-interaction that spreads such a carrier. This level moves with that edge, so HSE06's shift is no part of its depth. In our tests a carrier that spreads this far over its neighbours came out 0.2 to 0.3 eV too deep in a cell of the usual size.", "At a charge of −2, its 9 nearest O (at first 2.76 to 3.28 Å away) move by 0.1 to 0.5 Å outwards. At a charge of 0, one O atom nearby moves 1.4 Å towards the site, and then has 1 O at 1.51 Å, while 2 other O atoms move 0.7 to 1.3 Å. At a charge of −1 the defect has the trapped hole. 28% of its orbital is on one O, with 24% on one Te and 34% in all on three more O nearby. The first O's bond to Te, of 1.89 Å, hardly changes, and its 3 bonds to Ba, of 2.87 to 3.39 Å, change by between −0.09 and +0.12 Å. The O moves 0.30 Å relative to those neighbours. Another bond of 2.65 Å, between one O and one Te, shortens by 0.42 Å.", "Formation energy, not settled: 2.32 eV with the Fermi level in mid-gap (4.73 eV at the valence-band top and −1.57 eV at the conduction-band bottom), under the conditions of growth that favour the defect most, with a chemical potential, counted from the element at 0 K, of −5.64 eV for Ba, in equilibrium with solid Ba₃Te₄O₁₁ from the Materials Project and solid BaTeO₄ from the Materials Project. Under the conditions that favour it least, it costs 1.52 eV more. Where the energy is below zero, the defect would form until it had moved the Fermi level.", "At a charge of −1 the defect can capture an electron from the conduction-band bottom, which frees 2.67 eV. Its luminescence isn't settled, since its levels aren't, so these numbers are only for information. The atoms then move, by 5.9 amu^½ Å in mass-weighted distance, and give 1.05 eV to phonons, so the emission peaks at 1.62 eV. Of that relaxation, 0.34 eV is the correction for the cell's size, mostly for the ions' polarisation beyond it. The motion and its forces are only those within the cell. By the forces that set off that motion, the phonons' mean energy is 51 meV, and so the Huang–Rhys factor is 21. That makes the band 0.54 eV wide at half its height in the cold, and 0.63 eV at 300 K. The two states' parabolas cross 0.63 eV up, which is the classical barrier to capture without light. Any error in HSE06's gap passes into these energies.", "At a charge of +4, +3, +2, +1 and 0 at least one starting structure didn't settle, or rearranged the whole cell, and is left out. At a charge of 0 or above, the vacancy's holes can bond the anions around it in many ways. So further starting structures brought those anions together, or moved one towards the empty site. The most promising new structures, if any, were also relaxed in r²SCAN, and count where it finds them clearly lower. A still lower one isn't ruled out. At a charge of +1, r²SCAN's own state would be stable. It is left out, since this method can't put a further hole's energy on the same footing as the trapped first one's, so the defect may well turn positive.", "These further numbers aren't settled. States at a charge of +4, +3, +2, +1 and 0 aren't counted, since the whole cell rearranged. If they are counted, then by r²SCAN's own states, at +4, +3, +2, +1, 0, −1 and −2, without the trapped one, (+4/+2) lies 0.67 eV above the valence-band top, (+2/0) lies 1.33 eV above the valence-band top, (0/−2) lies 1.41 eV above the valence-band top, the uncounted state at a charge of +3 misses being stable by 3.02 eV and the uncounted state at a charge of +1 misses being stable by 0.96 eV."]}, "run_times": {"this_property": ["Our DFT code, r²SCAN single point (10 atoms, 48 k-points): 10 s on 4 vCPUs (Intel Xeon 6975P-C).", "Our DFT code, HSE06 single point with band energies (10 atoms, 36 k-points, bands at 4 k-points): 57 s on 16 vCPUs (AMD EPYC).", "Our DFT code, r²SCAN single point with band energies (10 atoms, 108 k-points, bands at 4 k-points): 12 s on 4 vCPUs (AMD EPYC).", "Our DFT code, r²SCAN DFPT Γ-point phonons, permittivity and Born charges with their ground state (10 atoms, 48 k-points, further k-points of its own for the field's response): 4.5 min on 4 vCPUs (AMD EPYC 7R43).", "Our DFT code, r²SCAN DFPT Γ-point phonons with their ground state (10 atoms, 200 k-points): 18 s on 16 vCPUs (AMD EPYC 9R45).", "pydefect, finite-size charge corrections, 59 runs: 2 to 5 s each on 4 vCPUs, summing to 2.9 min.", "Its runs, timed or not, include those on the perfect crystal, and any on an element, but not those behind its hull of competing phases."]}}